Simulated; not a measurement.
{"formula": "YbMg2RuH8", "space_group": "P-3m1", "property": "spin–orbit splittings at the band edges", "method": {"name": "r²SCAN with spin–orbit coupling", "program": "dft", "known_error": "In our tests on 11 semiconductors with no atom heavier than tellurium, r²SCAN's split-off energies were typically 5% under the measured ones (in Carrier and Wei, arXiv:cond-mat/0403409), while its gaps are usually too narrow, and its spin splittings have had only one test against measurement (Sakano et al., arXiv:1205.3005)."}, "notes": ["The bands, and so the gap, were made self-consistent with spin–orbit coupling, with no atom moved.", "The remaining notes are on the crystal's structure and ground state.", "r²SCAN binds trivalent Yb too weakly, by about 0.6 eV for each Yb atom beyond its usual error, and divalent YbCl₂ by 0.4, in our tests against measurement.", "r²SCAN puts ytterbium's filled 4f states too high, so the real gap may be much wider than r²SCAN's."], "structure": {"cell": {"a": 4.554, "c": 6.235}, "sites": [["Yb", "1a", 0, 0, 0], ["Mg", "2d", "1/3", "2/3", 0.3617], ["Ru", "1b", 0, 0, 0.5], ["H", "2d", "1/3", "2/3", 0.0576], ["H", "6i", 0.168, 0.832, 0.6655]], "relaxed_in": "r²SCAN", "starting_structure": "a calculated one from the Alexandria database"}, "values": {"r²SCAN_gap_without_the_coupling_eV": 0.08, "r²SCAN_gap_with_the_coupling_eV": 0.0}, "ground_state": {"method": "r²SCAN", "program": "dft", "energy_above_hull_meV_per_atom": 25, "magnetic_order": "none"}, "notes_on_the_results": {"notes": ["With the coupling any gap is under 0.05 eV in this functional, so there are no band edges to tell of.", "The remaining notes are on the crystal's structure and ground state.", "Spin–orbit coupling takes the ground state's density of states at the Fermi level from 0.00 to 1.75 per eV per atom."]}, "run_times": {"this_property": ["r²SCAN+SOC single point with band energies (12 atoms, 288 k-points, with a search for the band edges over many further k-points): 9 s on 16 vCPUs (Intel Xeon)."]}}